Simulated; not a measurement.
{"material": "Ni2Zn3Ge", "space_group": "Fd-3m (227)", "method": "Plane-wave PAW DFT in our DFT code, on a perfect, fully ordered crystal, which may really be disordered, or stable only at another pressure or temperature. The main method, r²SCAN, relaxed it at 0 K within its space group, and searched its primitive cell for a lower electronic or magnetic state. Its Fermi surface is in r²SCAN, PBEsol, LAK (the meta-GGA of Lebeda, Aschebrock and Kümmel), HSE06 and r²SCAN with spin–orbit coupling, all from that structure and any moments, with no further search. Spin–orbit coupling is left out unless it's named. The interpolated bands were cut into sheets at a row of energies, for a thermal mean at 295 K, and Chambers's formula was summed over the electrons' semiclassical orbits on them, without magnetic breakdown. Except in any section on phonons, the scattering isn't calculated. Every state is assumed to have either the same mean free path λ or the same relaxation time, whose size then cancels from the weak-field Hall coefficient. In r²SCAN, PBEsol, LAK, HSE06 and r²SCAN with spin–orbit coupling the sheets are the program's coarser ones, since the run with the usual ones failed. The Hall tensors for assumed scattering in r²SCAN, PBEsol, LAK, HSE06 and r²SCAN with spin–orbit coupling, at 295 K, and any bands' parts of them, come instead from further runs, in which our own code summed the weak-field limit of Chambers's formula over the sheets' triangles, with no orbits. Those sheets were cut at the usual accuracy, though in r²SCAN, PBEsol, LAK, HSE06 and r²SCAN with spin–orbit coupling without the program's optional refinement.", "definitions": "The Hall tensor R is that of E = (R B) × J, and is negative for electrons. Its mean is a third of its trace. The Hall density is 1/|eR|, from that mean, and counts the carriers only for a single round pocket. ρλ is the resistivity times an equal path, and its mean is that of the mean conductivity. The Hall mobility is the size of the mean R over the mean resistivity, so in an anisotropic metal it mixes directions. It's left out where the anisotropy is extreme, or puts it above the mobility for every choice of axes. The ballistic conductance is per area of the named plane. x lies along a, y in the plane of a and b, and z at right angles to both.", "tests": "Our tests, as shares of a Hall tensor's largest component (or of 0.5e-10 m³/C, if that is more), for assumed scattering: in the main method, finer meshes and sheets moved about 4,000 metals' tensors at 0 K by a median 0.3%, about one in 100 by over 10%, and the worst by 56%. Our own sum over the triangles stands in for the orbits where the usual sheets failed, where ρλ differs over tenfold between directions, or where the tensors at 0 and 295 K lie very far apart. In PBEsol, VASP with BoltzTraP2 repeated 131 cells of up to 8 atoms within a median 2.5% for equal paths and 5% for equal times, though a tenth were over about 20% off, and the worst 73%. The finer settings moved the mean transverse magnetoresistance at 100 T nm by a median 0.3% of itself and up to 20%, where it's over 0.001%. HSE06's k-mesh is twice as coarse as the others', and neither it nor the phonons' meshes were tested.", "lab_check": "Our Hall coefficients missed their lab check, which was fixed beforehand for equal paths. In 15 nonmagnetic compounds at room temperature, two of them silicides and none an aluminide, the main method's differed from the measured ones by a median 59%, with one sign wrong, and 5 of 14 elements' signs were wrong too. For equal times the compounds' differed by 57%, with no sign wrong. With the phonons' own scattering they differed by 39%, with no sign wrong, in the 14 that gave a value. Most of the measurements are of films or were read off figures, and three doubtful ones were left out. Other studies of three of our worst misses, which we looked for only afterwards, differ from those used by up to tenfold and lie nearer to ours, so these figures may overstate our errors up to twofold.", "doubts": ["Some of these results are doubtful; see the notes after them."], "with_the_phonons'_scattering": "Its phonons weren't calculated, so its stability is unchecked too.", "Hall_coefficient_at_295_K_for_assumed_scattering_1e-10_m3_C": {"r²SCAN": {"equal_mean_free_paths": 2.28, "equal_relaxation_times": 2.27}, "PBEsol": {"equal_mean_free_paths": 2.21, "equal_relaxation_times": 2.27}, "LAK": {"equal_mean_free_paths": 2.31, "equal_relaxation_times": 2.19}, "HSE06": {"equal_mean_free_paths": 2.13, "equal_relaxation_times": 2.11}, "r²SCAN with spin–orbit coupling": {"equal_mean_free_paths": 2.29, "equal_relaxation_times": 2.27}}, "its_mean_for_equal_paths": {"sign": "All 5 methods with a value have it positive, though they share that assumption.", "range_across_methods_1e-10_m3_C": 0.18, "as_percent_of_their_mean_size": 8.0}, "from_that_mean": {"r²SCAN": {"sign": "as of holes", "Hall_density_1e22_per_cm3": 2.73, "Hall_density_per_atom": 0.354, "Hall_mobility_for_each_nm_of_path_cm2_V_s": 1.73}, "PBEsol": {"sign": "as of holes", "Hall_density_1e22_per_cm3": 2.83, "Hall_density_per_atom": 0.367, "Hall_mobility_for_each_nm_of_path_cm2_V_s": 1.69}, "LAK": {"sign": "as of holes", "Hall_density_1e22_per_cm3": 2.71, "Hall_density_per_atom": 0.351, "Hall_mobility_for_each_nm_of_path_cm2_V_s": 1.71}, "HSE06": {"sign": "as of holes", "Hall_density_1e22_per_cm3": 2.93, "Hall_density_per_atom": 0.38, "Hall_mobility_for_each_nm_of_path_cm2_V_s": 1.61}, "r²SCAN with spin–orbit coupling": {"sign": "as of holes", "Hall_density_1e22_per_cm3": 2.73, "Hall_density_per_atom": 0.354, "Hall_mobility_for_each_nm_of_path_cm2_V_s": 1.73}}, "by_band_in_r²SCAN_for_equal_paths": {"about": "The bands near the Fermi level, upwards in energy, but for those with next to no part. Two that a screw axis sticks together on a face of the zone count as one.", "bands": [{"percent_of_the_conductivity": 0.9, "part_of_the_mean_Hall_coefficient_1e-10_m3_C": 0.203}, {"percent_of_the_conductivity": 1.6, "part_of_the_mean_Hall_coefficient_1e-10_m3_C": 0.301}, {"percent_of_the_conductivity": 3.8, "part_of_the_mean_Hall_coefficient_1e-10_m3_C": 0.492}, {"percent_of_the_conductivity": 22.3, "part_of_the_mean_Hall_coefficient_1e-10_m3_C": 1.67}, {"percent_of_the_conductivity": 27.4, "part_of_the_mean_Hall_coefficient_1e-10_m3_C": 0.374}, {"percent_of_the_conductivity": 24.2, "part_of_the_mean_Hall_coefficient_1e-10_m3_C": -0.233}, {"percent_of_the_conductivity": 19.9, "part_of_the_mean_Hall_coefficient_1e-10_m3_C": -0.527}]}, "magnetoresistance": {"about": "The rise of the resistivity in a field, in % and to no finer than 0.001, for equal paths. It depends only on the field times the path. A mean is over fields and currents along x, y and z. These values have no lab check.", "transverse_mean": {"r²SCAN": {"100 T nm": 3.8, "1000 T nm": 57.0}, "PBEsol": {"100 T nm": 4.0, "1000 T nm": 58.0}, "LAK": {"100 T nm": 3.6, "1000 T nm": 55.0}, "HSE06": {"100 T nm": 3.9, "1000 T nm": 56.0}, "r²SCAN with spin–orbit coupling": {"100 T nm": 3.7, "1000 T nm": 56.0}}, "longitudinal_mean": {"r²SCAN": {"100 T nm": 2.4, "1000 T nm": 37.0}, "PBEsol": {"100 T nm": 2.6, "1000 T nm": 37.0}, "LAK": {"100 T nm": 2.2, "1000 T nm": 36.0}, "HSE06": {"100 T nm": 2.4, "1000 T nm": 38.0}, "r²SCAN with spin–orbit coupling": {"100 T nm": 2.4, "1000 T nm": 36.0}}}, "Fermi_surface": {"r²SCAN": {"rho_lambda_1e-16_ohm_m2": 13.2, "mean_speed_1e5_m_s": 6.3, "ballistic_conductance_1e15_S_m2": {"(001)": 0.56, "(110)": 0.571, "(111)": 0.564}}, "PBEsol": {"rho_lambda_1e-16_ohm_m2": 13.0, "mean_speed_1e5_m_s": 6.16, "ballistic_conductance_1e15_S_m2": {"(001)": 0.565, "(110)": 0.579, "(111)": 0.57}}, "LAK": {"rho_lambda_1e-16_ohm_m2": 13.4, "mean_speed_1e5_m_s": 6.08, "ballistic_conductance_1e15_S_m2": {"(001)": 0.551, "(110)": 0.558, "(111)": 0.554}}, "HSE06": {"rho_lambda_1e-16_ohm_m2": 13.2, "mean_speed_1e5_m_s": 7.9, "ballistic_conductance_1e15_S_m2": {"(001)": 0.558, "(110)": 0.567, "(111)": 0.564}}, "r²SCAN with spin–orbit coupling": {"rho_lambda_1e-16_ohm_m2": 13.2, "mean_speed_1e5_m_s": 6.26, "ballistic_conductance_1e15_S_m2": {"(001)": 0.558, "(110)": 0.568, "(111)": 0.562}}}, "at_0_K": {"Hall_coefficient_1e-10_m3_C": {"r²SCAN": {"equal_mean_free_paths": 2.27, "equal_relaxation_times": 2.31}}, "largest_change_of_a_component_with_finer_meshes_and_sheets_in_r²SCAN": {"equal_mean_free_paths": {"1e-10_m3_C": 0.002, "percent_of_the_largest_component": 0.1}, "equal_relaxation_times": {"1e-10_m3_C": 0.002, "percent_of_the_largest_component": 0.1}}}, "copper_calculated_likewise": {"Hall_coefficient_at_295_K_1e-10_m3_C": {"with_the_phonons'_scattering": {"r²SCAN": -0.399, "PBEsol": -0.389, "RPBE": -0.477}, "equal_mean_free_paths": {"r²SCAN": -0.357, "PBEsol": -0.358, "LAK": -0.35, "HSE06": -0.375}, "equal_relaxation_times": {"r²SCAN": -0.452, "PBEsol": -0.453, "LAK": -0.444, "HSE06": -0.472}}, "transverse_magnetoresistance_at_100_T_nm_percent": {"r²SCAN": 0.027, "PBEsol": 0.027, "LAK": 0.027, "HSE06": 0.028}}, "structure_in_r²SCAN": {"conventional_cell": {"lengths_A": [10.7543, 10.7543, 10.7543], "angles_deg": [90.0, 90.0, 90.0]}, "primitive_vectors_A": [[0.0, 5.3772, 5.3772], [5.3772, 0.0, 5.3772], [5.3772, 5.3772, 0.0]], "fractional_sites": [["Ni", 0.8384, 0.8384, 0.8384], ["Ni", 0.8384, 0.8384, 0.4848], ["Ni", 0.8384, 0.4848, 0.8384], ["Ni", 0.4848, 0.8384, 0.8384], ["Ni", 0.4116, 0.4116, 0.7652], ["Ni", 0.4116, 0.4116, 0.4116], ["Ni", 0.4116, 0.7652, 0.4116], ["Ni", 0.7652, 0.4116, 0.4116], ["Zn", 0.434, 0.066, 0.066], ["Zn", 0.066, 0.434, 0.434], ["Zn", 0.066, 0.434, 0.066], ["Zn", 0.434, 0.066, 0.434], ["Zn", 0.066, 0.066, 0.434], ["Zn", 0.434, 0.434, 0.066], ["Zn", 0.816, 0.184, 0.816], ["Zn", 0.184, 0.816, 0.184], ["Zn", 0.184, 0.816, 0.816], ["Zn", 0.816, 0.184, 0.184], ["Zn", 0.184, 0.184, 0.816], ["Zn", 0.816, 0.816, 0.184], ["Ge", 0.625, 0.625, 0.625], ["Ge", 0.625, 0.625, 0.125], ["Ge", 0.625, 0.125, 0.625], ["Ge", 0.125, 0.625, 0.625]]}, "notes_on_the_results": {"doubts": ["In HSE06 the program warned of a possible lower state, with a gap or unpaired spins, though true metals can get that warning too. None was searched for."]}, "run_times": ["r²SCAN relaxation of the crystal, with a search for lower electronic states, in our DFT code (24 atoms): 117 s on 32 vCPUs (AMD EPYC).", "r²SCAN Fermi sheets at 295 K, with their orbits in a magnetic field, in our DFT code, in which at least one calculation stopped for want of memory: 237 s on 16 vCPUs (AMD EPYC).", "r²SCAN Fermi sheets at 295 K, with their orbits in a magnetic field, in our DFT code (24 atoms): 129 s on 16 vCPUs (Intel Xeon).", "r²SCAN Fermi sheets at 0 K, with their orbits in a magnetic field, in our DFT code, 2 runs (24 atoms): 40 to 159 s each on 16 vCPUs (AMD EPYC, Intel Xeon).", "PBEsol Fermi sheets at 295 K, with their orbits in a magnetic field, in our DFT code, in which at least one calculation stopped for want of memory: 585 s on 16 vCPUs (Intel Xeon).", "PBEsol Fermi sheets at 295 K, with their orbits in a magnetic field, in our DFT code (24 atoms): 105 s on 16 vCPUs (Intel Xeon).", "LAK Fermi sheets at 295 K, with their orbits in a magnetic field, in our DFT code, in which at least one calculation stopped for want of memory: 591 s on 16 vCPUs (Intel Xeon).", "LAK Fermi sheets at 295 K, with their orbits in a magnetic field, in our DFT code (24 atoms): 49 s on 16 vCPUs (AMD EPYC).", "HSE06 Fermi sheets at 295 K, with their orbits in a magnetic field, in our DFT code, in which at least one calculation stopped for want of memory: 1,032 s on 16 vCPUs (Intel Xeon).", "HSE06 Fermi sheets at 295 K, with their orbits in a magnetic field, in our DFT code (24 atoms): 138 s on 16 vCPUs (Intel Xeon).", "r²SCAN with spin–orbit coupling Fermi sheets at 295 K, with their orbits in a magnetic field, in our DFT code, in which at least one calculation stopped for want of memory: 1,041 s on 16 vCPUs (Intel Xeon).", "r²SCAN with spin–orbit coupling Fermi sheets at 295 K, with their orbits in a magnetic field, in our DFT code (24 atoms): 153 s on 16 vCPUs (AMD EPYC).", "r²SCAN Fermi sheets at 295 K, for the sum over their triangles, in our DFT code (24 atoms): 53 s on 16 vCPUs (AMD EPYC).", "PBEsol Fermi sheets at 295 K, for the sum over their triangles, in our DFT code (24 atoms): 82 s on 16 vCPUs (AMD EPYC).", "LAK Fermi sheets at 295 K, for the sum over their triangles, in our DFT code (24 atoms): 71 s on 16 vCPUs (AMD EPYC).", "HSE06 Fermi sheets at 295 K, for the sum over their triangles, in our DFT code (24 atoms): 334 s on 16 vCPUs (Intel Xeon).", "r²SCAN with spin–orbit coupling Fermi sheets at 295 K, for the sum over their triangles, in our DFT code, in which at least one calculation stopped for want of memory: 246 s on 16 vCPUs (Intel Xeon).", "r²SCAN with spin–orbit coupling Fermi sheets at 295 K, for the sum over their triangles, in our DFT code (24 atoms): 254 s on 32 vCPUs (Intel Xeon)."]}